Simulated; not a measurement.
{"formula": "AgCoO2", "space_group": "P6_3/mmc", "property": "point defect", "of": {"defect": "Cd on Ag's site", "site": ["Ag", "2a", 0, 0, 0]}, "method": {"name": "r²SCAN supercell at one k-point, searched from several starting structures in PBEsol, relaxed in VASP, given its energies by single points in our DFT code, corrected for its size, and set against HSE06's band edges", "program": "VASP 6.6.1 for the supercells' structures, with our DFT code for their energies, our DFT code for the band edges and the permittivity, and pydefect 0.10.1 for the correction", "known_error": "Twenty donors' levels were 0.15 eV from measured ones on average, but the seven deeper than 0.1 eV were 0.4 off and the worst 1.4; formation energies were 0.5 eV off for Schottky and Frenkel pairs, nearly all in halides, and a like calculation of neutral oxygen vacancies was 0.8 eV off. All those tests but the oxygen vacancies' had VASP's energies for the supercells, and not our DFT code's. The cells weren't relaxed again in our DFT code, which would usually change the energies only slightly."}, "notes": ["The remaining notes are on the crystal's structure and ground state.", "r²SCAN puts Cu's and Ag's filled d levels too high, so such a compound's gap is typically 0.8 to 1.5 eV too narrow, and can close."], "caution": "Some of these results are doubtful; see the notes after them.", "structure": {"cell": {"a": 2.859, "c": 24.565}, "sites": [["Ag", "2a", 0, 0, 0], ["Ag", "2c", "1/3", "2/3", 0.25], ["Co", "4f", "1/3", "2/3", 0.625], ["O", "4e", 0, 0, 0.0861], ["O", "4f", "1/3", "2/3", 0.1639]], "relaxed_in": "r²SCAN", "starting_structure": "a calculated one from the Materials Project"}, "values": {"host_band_gap_eV": 2.76, "stable_charges": [1, 0], "further_charges_may_be_stable": true, "transition_levels": [{"charges": "+1/0", "above_valence_band_eV": null, "below_conduction_band_eV": null}], "formation_energy_with_fermi_level_at_valence_band_top_eV": {"+1": -0.64, "0": null, "-1": 4.81}, "formation_energy_with_fermi_level_in_mid_gap_eV": 0.74, "growth_for_these_energies": {"favours_the_defect": "most", "chemical_potentials_from_elements_at_0_K_eV": {"Cd": -1.3, "Ag": 0.0}, "in_equilibrium_with": ["elemental Ag", "solid CdO from the Materials Project", "solid Co₃O₄ from the Materials Project"]}, "unpaired_electrons": {"+1": 0, "0": 1}}, "ground_state": {"method": "r²SCAN", "program": "our DFT code", "energy_above_hull_meV_per_atom": 0, "magnetic_order": "none"}, "notes_on_the_results": {"notes": ["Charges from +1 to −1 were calculated, in a supercell of 144 atoms whose images lie 8.6 Å apart. There, at one mean-value k-point, away from Γ, VASP relaxed eight defect structures with PBEsol, and then, with r²SCAN, the best at each charge that the defect held. A relaxation stops, often at its first step in the second functional, once it is predicted to gain under 4 meV more in the first or 8 meV in the second, and that gain is counted. One that runs out of steps may have up to 50 meV left. The size correction (after Kumagai and Oba) uses a static permittivity of 11.2 to 13.1 by axis. Of two sites it is on the one that is lowest at a charge of +1, by 0.00 eV in PBEsol. Its other charges were started only there, and on another site its levels may differ.", "Aligned by the mean electrostatic potential, HSE06's valence-band top lies 1.18 eV below r²SCAN's, and its conduction-band bottom 0.53 eV above r²SCAN's, whose gap is 1.04 eV with the supercell's settings. Unless it is said below, a deep level stays put while those edges move, so its depth changes by that edge's shift.", "The formation energies and levels are from single points in our DFT code with r²SCAN, at the same k-point, on the structures that VASP relaxed: the perfect cell's and the defect's at charges of +1, 0 and −1. The elements' energies are our DFT code's too, as the chemical potentials are. The structures, the spins, the orbitals that decide which states count and the relaxation that follows a capture are VASP's. So are r²SCAN's own gap and band edges above.", "It isn't clear whether one of its orbitals shifts with a band edge from r²SCAN to HSE06, which leaves its donor level (between 0.12 and 0.65 eV below the conduction-band bottom) unsettled.", "At a charge of +1, it has 2 O at 2.13 Å, where Ag had 2 O at 2.12 Å. At a charge of 0, with one unpaired electron, it has 2 O at 2.18 Å, where Ag had 2 O at 2.12 Å.", "At a charge of 0 the defect can capture a hole from the valence-band top, which frees 2.10 eV. Its luminescence isn't settled, since its level (+1/0) turns on whether one of its orbitals moves with a band edge, which is in doubt, so these numbers are only for information. The atoms then move, by 1.0 amu^½ Å in mass-weighted distance, and give 0.09 eV to phonons, so the emission peaks at 2.02 eV. Of that relaxation, 0.02 eV is the correction for the cell's size, mostly for the ions' polarisation beyond it. The motion and its forces are only those within the cell. They relax too little within the cell for the phonons' energy to be told from noise, but by a classical estimate the band is 0.16 eV wide at half its height at 300 K. As it came, that energy is 60 meV, for a Huang–Rhys factor of 1.5, which is only for information. The two states' parabolas cross 11.7 eV up, which is the classical barrier to capture without light. Any error in HSE06's gap passes into these energies.", "This method has missed carriers that trap themselves on low-spin Co in its oxides, so it may miss one on Co here, and a level near a band edge may in truth be deeper. At a charge of −1 the extra electrons spread widely from each of the search's usual starting structures that settled in PBEsol, whose conduction band lies too low. So two distorted starting structures were relaxed again at a k-point where that band lies 0.44 eV higher. None gave a settled structure with those electrons localised in the gap. A DX centre isn't ruled out.", "These numbers aren't settled, and are only for information. With the Fermi level at the valence-band top, the formation energy came out at 1.47 eV at a charge of 0. Counted from the valence-band top, the runs put the level (+1/0) at 2.10 eV.", "O₂ is taken as no richer than at 1000 K and 1 bar, and all else is at 0 K. With the Fermi level less than 0.64 eV above the valence-band top its energy is below zero, so it would form until it had pushed the Fermi level back.", "At a charge of −1, where it isn't stable, the last carriers may be the band's own, which only so small a cell holds near the defect. Only the nearest neighbours are listed, so longer bonds may be left out. The host's Co may turn high-spin beside a defect, which wasn't sought, so lower states may have been missed. HSE06 may make the gap of a non-magnetic compound of Co far too wide, as it does pyrite's by over 1 eV, so levels may lie nearer one edge or both than is given. The edges' error also passes into the formation energies of charged states, and of those with a shallow or localised carrier."]}, "run_times": {"this_property": ["Our DFT code, r²SCAN single point (16 atoms, 64 k-points): 5 s on 4 vCPUs (AMD EPYC).", "Our DFT code, HSE06 single point with band energies (16 atoms, 200 k-points, bands at 4 k-points): 2.2 min on 16 vCPUs (Intel Xeon).", "Our DFT code, r²SCAN single point with band energies (16 atoms, 200 k-points, bands at 4 k-points): 9 s on 4 vCPUs (AMD EPYC).", "Our DFT code, r²SCAN DFPT Γ-point phonons, permittivity and Born charges with their ground state (16 atoms, 242 k-points, further k-points of its own for the field's response): 3.3 min on 16 vCPUs (Intel Xeon).", "pydefect, finite-size charge corrections, 10 runs: 2 to 3 s each on 4 vCPUs, summing to 21 s.", "Our DFT code, r²SCAN single point, 4 runs (144 atoms, 1 k-point): from 75 s (charged cell) to 3.7 min on 4 vCPUs (Intel Xeon), summing to 9.4 min.", "Its runs, timed or not, include those on the perfect crystal, and any on an element, but not those behind its hull of competing phases."]}}